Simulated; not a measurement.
{"formula": "C14H17N3", "space_group": "P-1", "property": "band gap", "method": {"name": "HSE06, without phonons or spin–orbit coupling, but for the values that name the coupling", "program": "dft", "known_error": ""}, "notes": ["Coordinates of k are in the reciprocal axes of the conventional cell."], "structure": {"cell": {"a": 7.443, "b": 8.746, "c": 9.918, "alpha": 79.48, "beta": 84.41, "gamma": 80.1}, "sites": [["C", "2i", 0.0457, 0.2709, 0.4866], ["C", "2i", 0.0487, 0.86, 0.7238], ["C", "2i", 0.1024, 0.924, 0.8407], ["C", "2i", 0.1192, 0.7911, 0.4965], ["C", "2i", 0.1601, 0.2635, 0.37], ["C", "2i", 0.1616, 0.857, 0.6064], ["C", "2i", 0.1952, 0.3357, 0.03], ["C", "2i", 0.1961, 0.7301, 0.2622], ["C", "2i", 0.2355, 0.1906, 0.1397], ["C", "2i", 0.2378, 0.7903, 0.3747], ["C", "2i", 0.2831, 0.4648, 0.7897], ["C", "2i", 0.316, 0.3181, 0.899], ["C", "2i", 0.3372, 0.3243, 0.355], ["C", "2i", 0.396, 0.8605, 0.3595], ["H", "2i", 0.0089, 0.0295, 0.8608], ["H", "2i", 0.0881, 0.3221, 0.5675], ["H", "2i", 0.0519, 0.3534, 0.0067], ["H", "2i", 0.1059, 0.8375, 0.9355], ["H", "2i", 0.1404, 0.4892, 0.7636], ["H", "2i", 0.2156, 0.4403, 0.0687], ["H", "2i", 0.2376, 0.9568, 0.8142], ["H", "2i", 0.2207, 0.0846, 0.1014], ["H", "2i", 0.2839, 0.9101, 0.5999], ["H", "2i", 0.2893, 0.2163, 0.8586], ["H", "2i", 0.3128, 0.5679, 0.8263], ["H", "2i", 0.3475, 0.381, 0.4422], ["H", "2i", 0.3495, 0.4096, 0.2609], ["H", "2i", 0.3755, 0.174, 0.1692], ["H", "2i", 0.3694, 0.4517, 0.6955], ["H", "2i", 0.4513, 0.2274, 0.3537], ["H", "2i", 0.4603, 0.2936, 0.9221], ["N", "2i", 0.1132, 0.1977, 0.2655], ["N", "2i", 0.16, 0.6826, 0.1675], ["N", "2i", 0.4744, 0.0791, 0.6521]], "relaxed_in": "r²SCAN+rVV10", "starting_structure": "a measured one from the Crystallography Open Database"}, "values": {"band_gap_eV": 3.48, "gap_type": "direct", "valence_top_at": "zone-boundary point k = (0, 0, 0.5)", "conduction_bottom_at": "zone-boundary point k = (0, 0, 0.5)", "least_direct_gap_eV": 3.48, "band_gap_with_spin_orbit_eV": 3.48}, "ground_state": {"method": "r²SCAN+rVV10", "program": "dft", "energy_above_hull_meV_per_atom": 166, "band_gap_eV": 2.84, "magnetic_order": "none"}, "notes_on_the_results": {"notes": ["Spin–orbit coupling doesn't change the gap in r²SCAN on this structure, and so is taken not to change HSE06's."]}, "run_times": {"this_property": ["HSE06 single point with band energies (68 atoms, 18 k-points, bands at 6 k-points): 49 s on 32 vCPUs (Intel Xeon).", "r²SCAN single point, 2 runs (68 atoms): 4 s (18 k-points) and 30 s (72 k-points) on 16 vCPUs.", "r²SCAN single point with band energies, 2 runs (68 atoms, 18 k-points): 9 s (bands at 46 k-points) and 48 s (bands at 96 k-points) on 16 vCPUs.", "r²SCAN+SOC single point with band energies (68 atoms, 18 k-points, with a search for the band edges over many further k-points): 21 s on 16 vCPUs (AMD EPYC).", "Together these used 56 vCPU-minutes.", "Of these, the runs added for a study of the band edges with spin–orbit coupling (methods run: r²SCAN, r²SCAN+SOC) used 30 vCPU-minutes.", "A calculation may also rest on runs that weren't added for it."]}}